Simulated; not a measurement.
{"formula": "ZnWN2", "space_group": "P6_3mc", "property": "Seebeck coefficient against doping and temperature", "of": {"carriers": "electrons"}, "method": {"name": "Boltzmann equation at a constant relaxation time, on HSE06's bands with spin–orbit coupling", "program": "The DFT code and BoltzTraP2 26.3.1", "known_error": "In our tests on five undoped semimetals at 300 K, it had the wrong sign in two, and missed the measured coefficients by 8 to 79 μV/K, while it gave another, Fe₂VAl, a false gap of about 1 eV. In later tests with the DFT code on ScAs and WSi₂, whose bands overlap by over 1 eV, it had the right signs, and missed their small coefficients by up to 7 μV/K. In our tests on 16 doped crystals with gaps under 1 eV in r²SCAN, it missed 66 measured coefficients by 20 μV/K in the median, and nine in ten by under 70. Our tests had bands that were fitted to HSE06's levels at fewer k-points. Our checks add no k-points between the lines that a note describes, so a value can occasionally be off by several times what they show, above all where many bands cross near an edge, as in a supercell."}, "notes": ["Each mass is that of one parabolic band with as many electrons and the same conductivity or Seebeck coefficient. Those are of the electrons alone, and count the undoped crystal's own among them.", "The values without an axis are for grains of all orientations side by side.", "While one sign of carrier conducts, the coefficient depends on how the relaxation time changes with energy, and not on its length. The second set of values has scattering in proportion to the density of states, which in doped crystals missed measurements by more, nearly always falling short, and sometimes had the wrong sign.", "Doping only moves the Fermi level in the static crystal's bands, which is crude at 10²¹ per cm³. Phonon drag and polarons are left out, and whether the crystal can be so doped or so heated isn't calculated."], "caution": "Some of these results are doubtful; see the notes after them.", "structure": {"cell": {"a": 2.917, "c": 11.454}, "sites": [["Zn", "2b", "1/3", "2/3", 0], ["W", "2b", "1/3", "2/3", 0.23], ["N", "2b", "1/3", "2/3", 0.6132], ["N", "2b", "1/3", "2/3", 0.8362]], "relaxed_in": "r²SCAN", "starting_structure": "a guess, made by putting other elements into another crystal's structure, and relaxing or resizing it with learned potentials"}, "values": {"net_doping_per_cm3": [1e+18, 1e+19, 1e+20, 1e+21], "seebeck_coefficient_microvolt_per_K": {"300 K": [-496, -302, -141, -46], "600 K": [-240, -398, -231, -87], "900 K": [-114, -253, -281, -120]}, "seebeck_coefficient_with_scattering_by_density_of_states_microvolt_per_K": {"300 K": [-429, -236, -77, -26], "600 K": [null, -279, -155, -52], "900 K": [148, 39, -192, -78]}, "seebeck_coefficient_by_axis_microvolt_per_K": {"a": {"300 K": [-496, -303, -142, -45], "600 K": [-169, -392, -230, -85], "900 K": [-48, -202, -278, -118]}, "c": {"300 K": [-496, -302, -141, -47], "600 K": [-314, -404, -231, -88], "900 K": [-190, -303, -284, -121]}}, "conductivity_over_relaxation_time_1e18_per_ohm_m_s": {"300 K": [0.07, 0.7, 6.8, 61], "600 K": [0.19, 0.69, 6.6, 60], "900 K": [1.0, 1.2, 6.4, 58]}, "conductivity_over_relaxation_time_by_axis_1e18_per_ohm_m_s": {"a": {"300 K": [0.048, 0.48, 4.7, 42], "600 K": [0.15, 0.48, 4.6, 41], "900 K": [0.83, 0.92, 4.4, 40]}, "c": {"300 K": [0.11, 1.1, 11, 100], "600 K": [0.28, 1.1, 11, 98], "900 K": [1.4, 1.9, 10, 95]}}, "undoped_seebeck_coefficient_microvolt_per_K": {"300 K": null, "600 K": -102, "900 K": -95}, "undoped_seebeck_coefficient_with_scattering_by_density_of_states_microvolt_per_K": {"300 K": 266, "600 K": 193, "900 K": 157}, "undoped_seebeck_coefficient_by_axis_microvolt_per_K": {"a": {"300 K": -2, "600 K": -22, "900 K": -28}, "c": {"300 K": null, "600 K": -194, "900 K": -172}}, "undoped_conductivity_over_relaxation_time_1e18_per_ohm_m_s": {"300 K": 0.002, "600 K": 0.18, "900 K": 1.0}, "undoped_conductivity_over_relaxation_time_by_axis_1e18_per_ohm_m_s": {"a": {"300 K": 0.0016, "600 K": 0.14, "900 K": 0.83}, "c": {"300 K": 0.0028, "600 K": 0.25, "900 K": 1.4}}, "undoped_carriers_of_each_sign_per_cm3": {"300 K": 1.5e+16, "600 K": 1.4e+18, "900 K": 8.6e+18}, "fermi_level_above_the_conduction_band_bottom_eV": {"300 K": [-0.08, -0.02, 0.07, 0.27], "600 K": [-0.19, -0.1, 0.03, 0.26], "900 K": [-0.22, -0.19, -0.03, 0.24]}, "conductivity_mass_in_electron_masses": {"300 K": [0.4, 0.4, 0.41, 0.46], "600 K": [0.42, 0.42, 0.43, 0.47], "900 K": [0.44, 0.44, 0.45, 0.49]}, "seebeck_mass_in_electron_masses": {"300 K": [1.0, 1.0, 1.2, 1.6], "600 K": [1.3, 1.3, 1.3, 1.5], "900 K": [1.4, 1.4, 1.4, 1.5]}, "highest_power_factor_over_relaxation_time_1e10_W_per_m_K2_s": {"300 K": 16, "600 K": 48, "900 K": 85}, "doping_at_that_power_factor_per_cm3": {"300 K": 3e+20, "600 K": 5e+20, "900 K": 7e+20}, "seebeck_coefficient_at_that_power_factor_microvolt_per_K": {"300 K": -88, "600 K": -122, "900 K": -139}, "with_a_coefficient_of_at_least_100_microvolt_per_K": {"highest_power_factor_over_relaxation_time_1e10_W_per_m_K2_s": {"300 K": 16}, "doping_at_that_power_factor_per_cm3": {"300 K": 2e+20}, "seebeck_coefficient_at_that_power_factor_microvolt_per_K": {"300 K": -102}}, "gap_of_these_bands_eV": 0.35}, "ground_state": {"method": "r²SCAN", "program": "dft", "energy_above_hull_meV_per_atom": 12, "magnetic_order": "none"}, "notes_on_the_results": {"notes": ["HSE06's levels were calculated at every k-point. A rough fit to them, from r²SCAN's bands, served only to choose the first of those k-points.", "The bands have a gap of 0.35 eV, against an overlap of 0.06 eV in r²SCAN with spin–orbit coupling.", "Within 0.3 eV of their bottom, the conduction bands have minima at a point near k = (0.15, 0.15, 0) (6 valleys, in one spin–orbit branch) and at a point near k = (0.15, 0.15, 0) (6 valleys, in one spin–orbit branch, 0.08 eV higher). Here k is in the reciprocal axes of the conventional cell. Valleys with a barrier of under 15 meV between them count as one. Where the coupling parts the spins, a valley that is named for a point may lie beside it. Where two bands cross, the interpolation can make the crossing look like a valley.", "The sums count the calculated bands' states within 1.2 eV of the band edges, with BoltzTraP2's limit on the Fermi function's argument (fd._FD_XMAX) set to 60. For the second set, our script finds the mean squared velocity at each energy in bins of 0.005 meV, on up to eight randomly shifted k-meshes.", "BoltzTraP2 interpolated the bands from 471 k-points that symmetry leaves distinct, and misses further points near the edges by about 2 meV. The crystal's lattice planes lie up to 11.5 Å apart, so each k-point near a band edge was put on a line of 16 across the zone, at right angles to those planes. As a check, the sums were repeated with lines of half as many, and with a Fourier series that is smoother from one line to the next, each time with other random shifts. That changes the given tables of Seebeck coefficients and conductivities by 5% or less, with a coefficient's size taken as at least 86 μV/K and at most 500. Any that it changes by over 5%, or doesn't give, is null, as is an axis's coefficient wherever its conductivity is. So is any mass or power factor that rests on one, or itself changes by over 10%, or whose best doping isn't settled.", "If the real crystal has a gap, even HSE06 may leave it too narrow or closed, since the structure was relaxed without one, which can move the bonds that set it.", "The undoped crystal's own electrons and holes change the coefficient by 10 μV/K or more up to 10¹⁹ per cm³ at 600 K and up to 10¹⁹ at 900 K, and the second set's often at heavier doping and lower temperature too. Those values hang on the gap, and on giving electrons and holes the same relaxation time.", "The undoped values hang on the gap, and the coefficient above all on the assumption that electrons and holes have the same relaxation time. At 600 and 900 K the two sets disagree even in its sign, so the bands alone don't settle it. At 300 K they hold only for a perfect crystal, since a real one's defects can outnumber so few carriers.", "The highest power factor is sought among the dopings of 10¹⁷ to 10²¹ per cm³ that give the coefficient the carriers' own sign, and leave the Fermi level within 0.5 eV of the gap. At 300 K its coefficient is under 100 μV/K in size, so the carriers' own conduction of heat would leave a poor thermoelectric.", "The remaining notes are on the crystal's structure and ground state.", "The ground state's bands, in r²SCAN, touch or overlap only slightly, and that functional can close a real gap."]}, "run_times": {"this_property": ["r²SCAN+SOC single point with band energies, 4 runs (8 atoms, 784 k-points): from 13 s (bands at 16 k-points) to 26 s (bands at 115 k-points) on 16 vCPUs, summing to 74 s.", "Gaussian-process model of a hybrid's correction to the bands, 3 runs: 1 s each on 4 vCPUs (AMD EPYC), summing to 3 s.", "HSE06+SOC single point with band energies, 6 runs (8 atoms, 98 k-points, light settings): from 85 s (bands at 13 k-points) to 11 min (bands at 148 k-points) on 16 vCPUs, summing to 34 min.", "BoltzTraP2, band interpolation and Boltzmann transport, 3 runs (8 atoms, 8 bands): from 24 s to 29 s (both of those: 471 irreducible k-points) on 4 vCPUs (Intel Xeon), summing to 80 s.", "BoltzTraP2, band interpolation and search for valleys (8 atoms, 8 bands, 168 irreducible k-points): 7 s on 4 vCPUs (Intel Xeon).", "Together these used 9.5 vCPU-hours."]}}